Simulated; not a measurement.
{"conductor": "Mo (bcc)", "boundary": "Σ17 (530)[001] symmetric tilt boundary", "disorientation_deg": 28.1, "guest": "Al", "series": ["The resistance that guests add to the Σ17 (530)[001] symmetric tilt boundary of Mo (bcc)", "The resistance that Al adds to conductors' grain boundaries"], "method": "Landauer transmission at zero bias between two semi-infinite perfect crystals, from plane-wave PAW DFT in our DFT code, in r²SCAN, PBEsol and LAK (the meta-GGA of Lebeda, Aschebrock and Kümmel), all on one structure. The junction's potential comes from a slab of 92 atoms, with about 15 Å or more of each crystal, k-points that span 38 Å or more, a Gaussian smearing of 0.1 eV and no search for lower electronic states. Each crystal's potential comes from a bulk run of its own. The plane waves fade out smoothly around 450 eV in r²SCAN, 300 eV in PBEsol and 570 eV in LAK. The conductance per area, G, is averaged over the electrons' energies at 300 K, with the atoms at rest, and is summed over 1,036 inequivalent k-points in r²SCAN, which the program refined. With G₁ and G₂ the perfect crystals' ballistic conductances, the specific resistance is 1/G − (1/G₁ + 1/G₂)/2, a formula that takes the arriving electrons' directions to be randomised. 1 fΩ m² is 10⁻¹⁵ Ω m². Those sizes and methods are of the cell with 3.46 guests per nm². The clean boundary has the same cutoffs, in its own repeat.", "structure_found_by": "The clean boundary is flat, ordered and at 0 K. 2,924 trials on interatomic potentials, ranked by the learned potential PET-MAD, proposed its forms. r²SCAN relaxed the best in a periodic bicrystal, whose boundaries are about 13 Å apart, and this is the lowest that ended soundly, or the simplest that ties with it. It was then set between two perfect crystals at r²SCAN's lattice, which were held at the offset of that bicrystal's grains, and r²SCAN relaxed the 20 Å between them again, in a slab with about 7 Å or more of each. At 1.15 guests per nm², a learned potential proposed the guest's sites, r²SCAN relaxed 6 of them, and the lowest sound one was taken. Each denser cell starts from that site in a smaller repeat, with no new search, so it needn't be the lowest form at its coverage, and whether it would form wasn't calculated. Every cell was relaxed as a bicrystal with guests at one of its two boundaries, whose grains could part and slide, and then between perfect crystals as the clean one was. The guests are an ordered array, and not a random one. The dilute guest had no moment over 0.1 μB, so no cell has spin.", "tests": "On 15 ordered grain boundaries in 11 conductors, 25 Å of each crystal in the slab changed the resistance by at most 0.5%. Relaxing a region about 10 Å thicker around each of those boundaries changed its resistance by at most 2%. As a second code, SIESTA with TBtrans repeated 200 of our smaller ordered boundaries in PBEsol, on the same structures and by the same formula. Of those, 95 had a guest, and 183 were drawn at random. It gave no result on 2 more. Our DFT code's whole resistance differed from SIESTA's by a median 1.3%, and by at most 20%. In seven null tests, in which the guest was the host's own atom in a shaken supercell, the resistance came within 1.5% of the clean boundary's, and our margin for a real change is twice that. Without the refined run, what the guests add in the main method moved by a median 0.2% of the clean boundary's resistance, and by at most 3%, in 51 cells of 19 cases. A null test at copper's coherent twin was then 3.6% off, so without that run the margin is 7% at a boundary that reflects under a tenth.", "lab_check": "We found no usable measurement of what a known amount of an impurity adds to a boundary's resistance. On elemental metals' clean boundaries this method missed its lab check, as in earlier studies, since real polycrystals resisted up to several times as much.", "the_dilute_site": {"about": "In r²SCAN, PBEsol and RPBE, on r²SCAN's structures, scaled to each method's lattice, at a fixed length and at 0 K. A negative energy favours the boundary over the guest's lowest site in the bulk. In 20 tests, twice the area moved such an energy by about 0.04 eV on average (3 to 6% of the mean size), and by 0.2 eV at most. The lab check above isn't of these energies.", "sort": "in place of Mo", "distance_from_the_boundary's_plane_A": 2.95, "segregation_energy_eV": {"r²SCAN": -0.16, "PBEsol": -0.11, "RPBE": -0.13}}, "by_coverage": [{"guests_per_nm2": 1.15, "guests'_spacing_along_their_rows_and_between_those_A": [9.5, 9.2], "doubts": ["Some of these results are doubtful; see the notes after them."], "results": {"r²SCAN": {"specific_resistance_fOhm_m2": 0.977, "conductance_per_fOhm_m2": 0.5518, "perfect_crystal's_ballistic_conductance_per_fOhm_m2": 1.2, "percent_of_channels_reflected": 53.9, "program's_estimate_of_the_k_sum's_error_in_the_conductance_percent": 0.8}, "PBEsol": {"specific_resistance_fOhm_m2": 0.92, "conductance_per_fOhm_m2": 0.5787, "perfect_crystal's_ballistic_conductance_per_fOhm_m2": 1.24, "percent_of_channels_reflected": 53.2, "program's_estimate_of_the_k_sum's_error_in_the_conductance_percent": 0.8}, "LAK": {"specific_resistance_fOhm_m2": 1.05, "conductance_per_fOhm_m2": 0.5207, "perfect_crystal's_ballistic_conductance_per_fOhm_m2": 1.15, "percent_of_channels_reflected": 54.9, "program's_estimate_of_the_k_sum's_error_in_the_conductance_percent": 0.8}}, "clean_boundary's_specific_resistance_fOhm_m2": {"r²SCAN": 0.861, "PBEsol": 0.811, "LAK": 0.937}, "added_resistance_fOhm_m2": {"r²SCAN": 0.117, "PBEsol": 0.109, "LAK": 0.118}, "added_as_percent_of_the_clean": {"r²SCAN": 14, "PBEsol": 13, "LAK": 13}, "agreement": "All 3 methods with a value have it raise the resistance, by 13% to 14%.", "in_r²SCAN": {"guest's_neighbours_within_1.25_times_its_shortest_bonds_A": {"Mo": [2.7, 2.74, 2.77, 2.81, 2.83, 2.87, 2.88, 2.94, 2.95, 3.03, 3.12, 3.13, 3.22, 3.22]}, "widening_over_the_clean_boundary_A": -0.01, "grains'_slide_from_the_start_A": 0.04, "largest_change_in_a_distance_under_3.5_A_from_the_start_A": 0.04, "guest's_Bader_charge_e": 0.93}, "notes_on_the_results": {"doubts": ["In r²SCAN and PBEsol and LAK this cell or the clean one lacks the second, refined self-consistent run, so their difference is less sure."]}}, {"guests_per_nm2": 3.46, "guests'_spacing_along_their_rows_and_between_those_A": [3.2, 9.2], "doubts": ["Some of these results are doubtful; see the notes after them."], "results": {"r²SCAN": {"specific_resistance_fOhm_m2": 1.12, "conductance_per_fOhm_m2": 0.5127, "perfect_crystal's_ballistic_conductance_per_fOhm_m2": 1.2, "percent_of_channels_reflected": 57.2, "program's_estimate_of_the_k_sum's_error_in_the_conductance_percent": 0.8}, "PBEsol": {"specific_resistance_fOhm_m2": 1.06, "conductance_per_fOhm_m2": 0.5342, "perfect_crystal's_ballistic_conductance_per_fOhm_m2": 1.24, "percent_of_channels_reflected": 56.8, "program's_estimate_of_the_k_sum's_error_in_the_conductance_percent": 0.8}, "LAK": {"specific_resistance_fOhm_m2": 1.19, "conductance_per_fOhm_m2": 0.4863, "perfect_crystal's_ballistic_conductance_per_fOhm_m2": 1.16, "percent_of_channels_reflected": 58.0, "program's_estimate_of_the_k_sum's_error_in_the_conductance_percent": 0.8}}, "clean_boundary's_specific_resistance_fOhm_m2": {"r²SCAN": 0.861, "PBEsol": 0.811, "LAK": 0.937}, "added_resistance_fOhm_m2": {"r²SCAN": 0.256, "PBEsol": 0.253, "LAK": 0.255}, "added_as_percent_of_the_clean": {"r²SCAN": 30, "PBEsol": 31, "LAK": 27}, "agreement": "All 3 methods with a value have it raise the resistance, by 27% to 31%.", "in_r²SCAN": {"guest's_neighbours_within_1.25_times_its_shortest_bonds_A": {"Mo": [2.71, 2.75, 2.79, 2.81, 2.82, 2.86, 2.92, 2.94, 2.95, 3.2, 3.23, 3.26], "Al": [3.15, 3.15]}, "widening_over_the_clean_boundary_A": -0.01, "grains'_slide_from_the_start_A": 0.19, "largest_change_in_a_distance_under_3.5_A_from_the_start_A": 0.21, "guest's_Bader_charge_e": 0.86}, "notes_on_the_results": {"doubts": ["In r²SCAN and PBEsol and LAK this cell or the clean one lacks the second, refined self-consistent run, so their difference is less sure."]}}], "the_boundary": {"about": "In r²SCAN, for the clean boundary in the periodic bicrystal. A bond joins atoms within 3.8 Å. An atom is disturbed if its neighbours lie, as a root mean square, over a tenth of the shortest bond from their places in either grain.", "lattice_constants_A": [3.151, 3.151, 3.151], "energy_J_m2": 2.053, "excess_volume_A3_per_A2": 0.22, "repeat's_area_A2": 28.9, "the_boundary's_plane_is": "a glide plane", "disturbed_atoms_per_nm2": 34.6, "net_bonds_missing_per_nm2": 6.9, "shortest_distances_A": {"bicrystal": {"Mo–Mo": 2.45}, "bulk": {"Mo–Mo": 2.73}}}, "structure_at_3.46_guests_per_nm2": {"guest's_place_among_the_atoms_between_counted_from_0": 12, "repeat_in_the_plane_A": [[3.1508, 0.0, 0.0], [-1.5754, 9.186, 0.0]], "lower_crystal": {"fills_the_heights_below_A": 3.348, "vectors_A": [[3.1508, 0.0, 0.0], [1.5754, 9.186, 0.0], [1.5754, 2.1614, 0.5404]], "atoms_A": [["Mo", 0.397, 1.186, 6.32]]}, "atoms_between_A": [["Mo", -1.177, 8.754, 3.617], ["Mo", 1.97, 1.722, 4.164], ["Mo", 0.393, 3.895, 4.706], ["Mo", 1.969, 6.05, 5.235], ["Mo", 0.399, 8.21, 5.781], ["Mo", 0.401, 1.195, 6.32], ["Mo", 1.967, 3.327, 6.857], ["Mo", 0.39, 5.539, 7.403], ["Mo", -1.163, 7.684, 7.929], ["Mo", 1.983, 0.622, 8.492], ["Mo", 0.363, 2.808, 8.998], ["Mo", 1.935, 4.973, 9.469], ["Al", 0.456, 7.116, 10.217], ["Mo", 0.487, 0.176, 10.599], ["Mo", 1.847, 2.312, 11.25], ["Mo", 0.238, 4.491, 11.516], ["Mo", 0.658, 8.849, 12.591], ["Mo", -0.788, 6.643, 12.816], ["Mo", 1.359, 4.349, 13.689], ["Mo", -0.209, 2.175, 13.891], ["Mo", 1.05, 0.016, 14.741], ["Mo", 1.066, 7.041, 15.146], ["Mo", -0.382, 4.891, 15.729], ["Mo", 1.182, 2.701, 16.233], ["Mo", 2.705, 0.573, 16.798], ["Mo", -0.455, 7.575, 17.349], ["Mo", 1.14, 5.423, 17.871], ["Mo", -0.432, 3.265, 18.401], ["Mo", 1.141, 1.111, 18.959], ["Mo", 1.138, 8.129, 19.489], ["Mo", -0.432, 5.967, 20.038], ["Mo", 1.142, 3.808, 20.576], ["Mo", 2.714, 1.65, 21.112], ["Mo", -0.441, 8.675, 21.656], ["Mo", 1.137, 6.512, 22.195], ["Mo", -0.434, 4.35, 22.737]], "upper_crystal": {"fills_the_heights_above_A": 23.008, "vectors_A": [[-3.1508, 0.0, 0.0], [-1.5754, -9.186, 0.0], [-1.5754, -2.1614, 0.5404]], "atoms_A": [["Mo", -0.437, 5.973, 20.036]]}}, "run_times": ["r²SCAN relaxation between two leads, in our DFT code (62 atoms): 21 s on one H200.", "r²SCAN relaxation of a bicrystal and its third vector, in our DFT code, 2 runs (144 atoms): 219 to 372 s each on 32 vCPUs (AMD EPYC 9755, Intel Xeon).", "r²SCAN relaxation between two leads, in our DFT code, 2 runs (62 to 186 atoms): 151 to 457 s each on 32 vCPUs (Intel Xeon).", "r²SCAN transmission in our DFT code, in which at least one calculation stopped for want of memory (276 atoms): 1,006 s on 32 vCPUs (AMD EPYC 9755).", "r²SCAN transmission in our DFT code, 2 runs (92 to 276 atoms): 106 to 475 s each on one H100.", "PBEsol transmission in our DFT code, 3 runs (92 to 276 atoms): 821 to 11,353 s each on 32 vCPUs (AMD EPYC, AMD EPYC 9755, Intel Xeon).", "LAK transmission in our DFT code, in which at least one calculation stopped for want of memory: 459 s on 32 vCPUs (AMD EPYC 9755).", "LAK transmission in our DFT code (276 atoms): 531 s on one H100.", "LAK transmission in our DFT code, 2 runs (92 atoms): 1,602 to 3,756 s each on 32 vCPUs (AMD EPYC, Intel Xeon).", "r²SCAN relaxation of a bicrystal and its third vector, in our DFT code, 2 runs (48 atoms): 49 to 147 s each on 16 vCPUs (Intel Xeon, Intel Xeon 6975P-C).", "r²SCAN transmission in our DFT code (92 atoms): 2,671 s on 32 vCPUs (AMD EPYC 9755)."]}